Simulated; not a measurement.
{"fragment": "Ru(Me-amd)(CO)2", "formula": "RuC6H9N2O2", "abbreviations": {"Me-amd": "N,N'-dimethylacetamidinate, C4H9N2"}, "face": "CsCl-type RuSi(110)", "about": "Part of a network of reactions for the thermal atomic layer deposition of RuSi on itself. The slab was cut from the crystal at rev-vdW-DF2's lattice (a = 2.931 Å), and is 6.3 Å thick, with its lowest 50% of atoms held and Ru and Si outermost. In rev-vdW-DF2 it had the lowest surface energy of 8 endings of 5 low-index faces that aren't polar, each in its smallest cell, at chemical potentials midway between those of the film's equilibria with its two neighbouring solids. In rev-vdW-DF2's tests of this slab with Cl, CO and an adatom, a finer k-mesh than the energies' moved an energy of adsorption by up to 0.03 eV (1.5%), a wider cell (where the site was the same) by 0.02 eV (1.1%), and more held layers by 0.04 eV (2.2%), where the percentages are of those energies' mean size. The film is taken to be this form of the crystal, though it may grow in another, or be amorphous.", "method": "Plane-wave PAW DFT. rev-vdW-DF2 made the structures and vibrations, from starts that learned potentials proposed, and r²SCAN+rVV10, optB88-vdW and RPBE are single points on those structures. optB88-vdW is close kin to rev-vdW-DF2, so their agreement shows little, and RPBE has no dispersion, so it binds large fragments too weakly. A star marks what is adsorbed. Each fragment is alone in its cell on a clean face, where a film that grows is crowded and rough. Energies are electronic, with no zero-point energy unless they say so. The slab is Ru56Si56, with its lowest 56 atoms held, in a cell of 1.70 nm² by 25 Å, with a dipole correction. Its k-mesh is 2×2 shifted for structures and 3×3 for energies, which are extrapolated from a Gaussian smearing of 0.2 eV. Each energy had a search for lower electronic states. rev-vdW-DF2's also tested for a magnet, and the other methods have spin only where it found one. Free molecules and solids were relaxed in rev-vdW-DF2 too, in cells and meshes of their own, and each method has one cutoff for them and the slab. Atoms count as bonded within 1.22 times the sum of their covalent radii plus 0.1 Å, and hollows of different stacking aren't told apart. Wavenumbers are with the slab held still, so by the reduced mass the stretch of a bond to one of its atoms is too low, by up to about half where that atom is much the lighter.", "search": "The learned potential PET-MAD relaxed 112 starts, which were made by docking it at random sites. It then tried 96 changes to the lowest. Another learned potential relaxed 144 more starts. DFT relaxed 4 of the proposed structures.", "known_errors": ["Against 9 binding energies of H, O and small molecules on Ru, Rh and Ir, derived from measurements, the mean absolute error was 0.33 eV (29% of the mean size) in rev-vdW-DF2, 0.49 (43%) in r²SCAN+rVV10, 0.33 (29%) in optB88-vdW and 0.29 (25%) in RPBE. In rev-vdW-DF2, all of them were too strong. RPBE's error is mostly that of NH₃ and two alkanes, which it binds too weakly or not at all. In rev-vdW-DF2, 7 differences between them of over 0.2 eV (0.61 on average) were 25% off, and 100% had the right sign. So rev-vdW-DF2 missed our pass mark (0.2 eV and 25%, with differences under 50% off and 85% right in sign). Trends between faces are barely tested. No measured case had a halogen, a precursor or a large ligand, or was on Mo or a compound.", "In all 26 whole reactions that were checked against tabulated enthalpies (of metal halides, carbonyls and RuO₄), all four methods put the way from the gaseous precursor to the film too far uphill, by a mean 1.6 to 1.9 eV a molecule (47% to 57% of the mean size). Their spread doesn't show this error, and how it's shared among the steps is unknown.", "A random 75 early fragments were searched again, about three times as hard and from another seed. In rev-vdW-DF2 that found a state over 0.1 eV lower (3% of a mean formation energy) in 6 of them, by at most 0.8 eV. The larger ones among them had had about 50 to 65 starts on PET-MAD, where later ones have 112."], "first_starts_that_became_something_else_on_PET-MAD": {"Ru(Me-amd)(CO)* + CO*": 1}, "formation_energy_eV": {"reaction": "Ru(solid) + 6 CH4(g) + 2 NH3(g) + 2 H2O(g) → Ru(Me-amd)(CO)2* + 12.5 H2(g)", "rev-vdW-DF2": 6.09, "r²SCAN+rVV10": 6.97, "optB88-vdW": 5.79, "RPBE": 8.98, "range": "3.19 eV, 46% of their mean size (1.18 eV without RPBE)", "signs": "agree"}, "in_rev-vdW-DF2": {"bonded": "Ru to 2 Ru and 2 Si; N to 1 Ru (×2); C to 1 Ru", "bonds_to_the_slab_Å": {"Ru1–Si(s)": [2.31, 2.58], "Ru1–Ru(s)": [2.81, 2.83], "N6–Ru(s)": [2.15], "N12–Ru(s)": [2.17], "C19–Ru(s)": [2.12]}, "own_bonds_Å": {"C2–N6": 1.47, "N6–C7": 1.31, "C7–C8": 1.51, "Ru1–N12": 2.14, "C7–N12": 1.41, "N12–C13": 1.49, "Ru1–C17": 1.88, "C17–O18": 1.16, "Ru1–C19": 2.0, "C19–O20": 1.18}, "bader_charge_e": -0.73, "bader_charges_e": {"Ru1": 0.17, "C2": 0.31, "N6": -1.09, "C7": 0.92, "C8": 0.02, "N12": -1.0, "C13": 0.3, "C17": 0.89, "O18": -1.12, "C19": 0.75, "O20": -1.1}, "work_function_eV": {"clean": 5.13, "with_it": 4.58}, "d_band_centre_of_the_bonded_atoms_when_clean_eV": -1.32, "largest_move_of_a_slab_atom_Å": 0.22, "wavenumbers_cm-1": "49 60 69 70 105 109 118 134 171 191 194 208 212 235 256 278 293 345 376 408 416 426 446 459 474 516 537 562 617 790 949 991 1005 1068 1075 1091 1100 1127 1241 1351 1375 1395 1406 1416 1430 1437 1444 1465 1503 1798 1949 2908 2918 2945 2985 2998 3011 3023 3026 3069", "poses_and_their_eV_above_it_on_the_structures_mesh": [["Ru to 2 Ru and 2 Si; N to 1 Ru (×2); C to 1 Ru", 0.0], ["Ru to 2 Ru and 2 Si; N to 1 Ru; C to 1 Ru", 0.4]], "structure_Å": "Ru1 0.00 0.00 1.77; C2 -2.25 -3.95 2.87; H3 -1.88 -4.40 3.81; H4 -3.03 -3.21 3.10; H5 -2.71 -4.74 2.27; N6 -1.16 -3.34 2.09; C7 -0.30 -2.61 2.76; C8 -0.43 -2.44 4.26; H9 0.13 -1.57 4.61; H10 -1.48 -2.28 4.53; H11 -0.08 -3.33 4.80; N12 0.79 -1.96 2.13; C13 2.05 -2.06 2.90; H14 2.80 -1.40 2.43; H15 1.94 -1.74 3.95; H16 2.42 -3.10 2.88; C17 0.95 0.88 3.14; O18 1.55 1.44 3.95; C19 -1.47 1.33 2.06; O20 -2.14 1.75 2.93; Si(s) 1.23 0.79 -0.02; Si(s) -1.45 -1.05 -0.09; Ru(s) 1.03 -1.93 -0.03; Ru(s) -1.42 1.61 -0.04; Ru(s) -1.32 -3.58 -0.04"}, "run_times": ["a search for a fragment's poses with the learned potential PET-MAD (132 atoms): 920 s on 16 vCPUs (AMD EPYC).", "relaxations with a learned potential, and not DFT (132 atoms): 29 s on one shared H100.", "rev-vdW-DF2 relaxation of a slab, 5 runs (112 to 132 atoms): 51 to 1,370 s each on 16 vCPUs (AMD EPYC, Intel Xeon).", "rev-vdW-DF2 single point on a slab, with a search for lower electronic states, 3 runs (112 to 132 atoms): 32 to 483 s each on 16 vCPUs (AMD EPYC).", "r²SCAN+rVV10 single point on a slab, with a search for lower electronic states, 2 runs (112 to 132 atoms): 232 to 436 s each on 16 vCPUs (AMD EPYC).", "optB88-vdW single point on a slab, with a search for lower electronic states, 2 runs (112 to 132 atoms): 64 to 101 s each on 16 vCPUs (AMD EPYC).", "RPBE single point on a slab, with a search for lower electronic states, 2 runs (112 to 132 atoms): 51 to 166 s each on 16 vCPUs (AMD EPYC, Intel Xeon).", "rev-vdW-DF2 force constants of an adsorbate by finite differences in the DFT code, 4 runs (132 atoms): 677 to 1,771 s each on 16 vCPUs (AMD EPYC, Intel Xeon)."]}